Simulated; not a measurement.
{"formula": "Cu2ZnAl", "space_group": "P4/mmm", "property": "orbital make-up of the electronic states", "method": {"name": "r²SCAN, with Löwdin's projections of the states", "program": "our DFT code", "known_error": "In our tests on 61 crystals, our DFT code and VASP agreed within 0.05 eV on a centre and 1 point on a share nine times in ten, but another choice of orbitals often changes a share by 10 to 60% of itself, and typically moves a centre by 0.1 eV, or by 0.3 for an early metal's d and 0.7 for a metal's p."}, "notes": ["Our DFT code projects the states on free atoms' orbitals, made orthogonal by Löwdin's method, and our own script averages over energy, so counts and shares are approximate.", "A shell's centre is the mean energy of the middle 80% of its filled states, over all its element's atoms, and its marks are the means around their 10% and 90% points. Its count includes its share of the bonds, so a formally empty shell has one too.", "In our tests against measurement (in arXiv:1505.05245 and arXiv:2007.11150), r²SCAN put the d states of Zn and Cd 1.6 to 3.2 eV too high.", "Energies are from the Fermi level, and states are counted down to −12 eV, or −17 for Zn 3d and Al 3p. A shell may have gaps between its marks, so its centre is a mean and needn't be a level. Weight in a distant band can pull a mark far out, and the centre too.", "Densities of states are of both spins, and are converged to about 5%, except beside narrow peaks and in dips. Those at the Fermi level are averaged over about 0.1 eV, so beside a steep edge they take in its tail."], "caution": "Some of these results are doubtful; see the notes after them.", "structure": {"cell": {"a": 4.135, "c": 2.956}, "sites": [["Cu", "2e", 0, 0.5, 0.5], ["Zn", "1a", 0, 0, 0], ["Al", "1c", 0.5, 0.5, 0]], "relaxed_in": "r²SCAN", "starting_structure": "a calculated one from the Alexandria database"}, "values": {"filled_shells": {"Cu 3d": {"electrons_per_atom": 9.8, "centre_eV": -4.0, "lower_mark_eV": -5.2, "upper_mark_eV": -3.0}, "Zn 3d": {"electrons_per_atom": 10.0, "centre_eV": -8.06, "lower_mark_eV": -8.4, "upper_mark_eV": -7.3}, "Al 3p": {"electrons_per_atom": 3.0, "centre_eV": -4.37, "lower_mark_eV": -8.5, "upper_mark_eV": -0.9}}, "states_at_the_fermi_level_per_eV_per_atom": 0.18, "mean_states_per_eV_per_atom_in_ranges_from_the_fermi_level": {"−1.5 to 0 eV": 0.24, "−0.3 to 0 eV": 0.19, "0 to 0.3 eV": 0.17, "0 to 1.5 eV": 0.19}, "shares_at_the_fermi_level_percent": {"Al 3p": 36, "Cu 3d": 14, "Zn 3d": 1, "the rest": 50}, "states_at_the_fermi_level_per_eV_per_atom_of_its_element": {"Cu 3d": 0.048, "Zn 3d": 0.006, "Al 3p": 0.25}}, "ground_state": {"method": "r²SCAN", "program": "our DFT code", "energy_above_hull_meV_per_atom": 10, "magnetic_order": "none"}, "notes_on_the_results": {"notes": ["Within 1.5 eV of the Fermi level the density of states, per eV and atom and averaged over about 0.1 eV, is highest (0.33) at +1.45 eV. Within 1.5 eV of the Fermi level it is lowest (0.13) at +0.65 eV.", "The rest of the states lies in shells that aren't named, such as most elements' outer s, or in no orbital, as between the atoms. At the Fermi level it is so large that the named shells are a poor description. Most metals' empty p shells aren't projected on, so their neighbours' counts and shares take in part of that weight.", "The remaining notes are on the crystal's structure and ground state.", "The crystal's relaxation began in space group Cmmm with 4 atoms in the primitive cell, and ended within 0.03 Å of the higher symmetry of space group P4/mmm."]}, "run_times": {"this_property": ["Our DFT code, r²SCAN single point with density of states (4 atoms, 972 k-points, 5,632-point k-mesh for the density of states): 53 s on 4 vCPUs (Intel Xeon)."]}}